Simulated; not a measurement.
{"formula": "CaMg3Cu8", "space_group": "R3m", "property": "optical response and colour of a metal", "method": {"name": "r²SCAN", "program": "dft", "known_error": "In our tests on 21 metals, its reflectance near 633 nm missed the measured one by 4 percentage points in the median, but by 19 to 28 in copper, TiN and AuAl₂, and in an earlier test by 38 in VN."}, "notes": ["The spectrum is that of independent particles, without local fields or spin–orbit coupling. The free electrons' damping isn't calculated, but taken as 0.1 eV. The transitions between bands are smeared by 0.1 eV, and their lifetimes, which would smooth peaks and dips, are left out.", "A reflectance is a flat surface's at normal incidence, and the colour is that of its mirror reflection in daylight. They and ε are means over polarisations. The film is free-standing and has that mean ε, and the sunlight is AM1.5G. The sphere is far smaller than the wavelength, and a value for a range is a mean over photon energy.", "r²SCAN puts the filled d bands of Cu too high, so any transitions from them begin too low, in a true metal by some tenths of an eV.", "The lowest plasmon is taken as the first energy at which ε₁ rises through zero with an ε₂ under 2, or under 5 if that zero is sharp. The strongest peak of energy loss can lie far higher. Over 8 eV ε₁ often grazes zero, so the plasmon can be many eV wide, and another zero could have counted. Its energy hasn't been tested against measurement."], "structure": {"cell": {"a": 4.985, "c": 24.674}, "sites": [["Ca", "3a", 0, 0, 0], ["Mg", "3a", 0, 0, 0.1285], ["Mg", "3a", 0, 0, 0.4981], ["Mg", "3a", 0, 0, 0.6173], ["Cu", "3a", 0, 0, 0.3112], ["Cu", "3a", 0, 0, 0.8121], ["Cu", "9b", 0.1661, 0.8339, 0.3977], ["Cu", "9b", 0.1677, 0.8323, 0.8935]], "relaxed_in": "r²SCAN", "starting_structure": "a calculated one from the Alexandria database"}, "values": {"unscreened_plasma_energy_of_free_electrons_eV": 5.26, "least_unscreened_plasma_energy_over_polarisations_eV": 4.84, "polarisation_of_plasmon_and_onset": "along c", "lowest_plasmon_eV": 9.93, "interband_onset_eV": null, "reflectance_percent": {"450 nm": 57, "550 nm": 72, "633 nm": 76, "650 nm": 78}, "permittivity_at_633_nm": {"ε1": -14, "ε2": 9.4}, "interband_ε2": {"0.5 eV": 156, "0.75 eV": 55, "1 eV": 25, "1.25 eV": 16, "1.5 eV": 13, "2 eV": 8.9, "3 eV": 7.7, "5 eV": 4.2}, "plasmonic_quality_−ε1/ε2_at_633_nm": 1.5, "colour_CIELAB": {"L*": 88, "a*": -2, "b*": 12, "C*": 12}, "sunlight_absorbed_by_an_opaque_piece_percent": 22, "daylight_through_a_10_nm_film_percent": 38, "width_of_hyperbolic_range_eV": 0.0, "absorption_of_a_small_sphere_in_water_um2_per_um3": {"400 to 700 nm": 26, "700 to 1350 nm": 2.5}, "mean_interband_ε2_from_800_to_2500_nm": 41}, "ground_state": {"method": "r²SCAN", "program": "dft", "energy_above_hull_meV_per_atom": 4, "magnetic_order": "none"}, "notes_on_the_results": {"notes": ["The free electrons' plasma energy is 5.26 eV (4.8 across c and 6.0 along c). The plasmon is given for light polarised along c, where the crystal conducts best. With the transitions between bands, the lowest plasmon lies at 9.93 eV, where that polarisation's ε₁ rises through zero and ε₂, with the free electrons' part, is 1.3.", "For light polarised along c, the ε₂ of the transitions between bands is already over 1 at 0.3 eV, the lowest energy that is looked at, so no onset is given. A clear window, in which it stays under 1 just above the plasmon, is looked for only where the plasmon lies under 5 eV.", "The absorption of a small sphere of it in water has no strong, clear peak between 0.5 and 5 eV, but rises to 128 μm² per μm³ by 5 eV. The sphere's plasmon needs ε₁ near −3.5 and a small ε₂."]}, "run_times": {"this_property": ["r²SCAN single point with independent-particle optics (12 atoms, 392 k-points, 157 bands, k·p interpolation between the k-points): 2.5 min on 4 vCPUs (AMD EPYC)."]}}